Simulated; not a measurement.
{"film": "amorphous In–Zn oxide (In:Zn = 2:1)", "defect": "an oxygen vacancy", "method": "Plane-wave PAW DFT in VASP 6.6.1, with the potentials In_d, Ga_d_GW, Zn, O and H, at 450 eV, in a periodic amorphous cell of about 72 metal atoms, made self-consistent at the one k-point (¼, ¼, ¼). Each run begins with a rough one in PBEsol, which in a charged cell gives a BRMIX warning, as it starts from neutral atoms. Every run is a single point at a structure that r²SCAN relaxed in our DFT code, in a cell that a learned potential had quenched. A defect's structure is a minimum from a search about one site. It needn't be the lowest there, nor its charge the stable one. The cell has one defect for about 100 O, and a uniform background cancels any charge. Its O are matched to the perfect film's by the least movement, which also names any vacant site, and a distance from the defect is from the nearest of that site and its H. r²SCAN and LAK are meta-GGAs, and HSE06 is a screened hybrid. A quadrupole coupling, as NMR sees it, is C_Q = eQV_zz/h, where V_zz is the largest principal value in size of the electric field gradient at the nucleus, with the atoms at rest and no spin. η is that tensor's asymmetry, from 0 to 1, and near 1 the sign of C_Q means little. Q is 2.85783 for ²H, −25.58 for ¹⁷O, 772 for ¹¹⁵In, 107 for ⁷¹Ga and 122 for ⁶⁷Zn, in mb (Pyykkö, Mol. Phys. 116, 1328, 2018), the last good to 8%. The cores are frozen, so their polarisation is left out. The atoms described are any H, any hydroxyl's O, the nearest metal to any H on metal and, where electrons are trapped, the nearby metal or pair of metals whose spheres gain most s electrons in r²SCAN. Beside an H, those must also match the metals that hold the electrons in our DFT code. If that leaves no O or no metal, the most changed one is added, which is that within 4 Å whose 1s level the defect moves most, up or down. In, Ga and Zn count as bonded to O within 2.65, 2.35 and 2.5 Å, and to H within 2.45, 2.2 and 2.25, and H to O within 1.3.", "film's_making": "The film is modelled by 8 cubic, periodic and stoichiometric cells of 168 atoms, with no surface and no hydrogen of their own. A learned potential cooled each from a melt, at 30 K/ps from 1,900 to 700 K, at no pressure. Most compositions were cooled more slowly, but those like this one then tend to crystallise. r²SCAN relaxed the cells to zero pressure, though a cube keeps a shear stress of about 1 GPa, and aged them: it put a vacancy (neutral, and +2) or a proton at each O, or a hydride beside each metal atom, relaxed, undid that and relaxed again, and kept any form that was over 0.04 eV lower with no O–O or metal–metal bond. A wider search can still find lower ones. A sputtered or ALD film isn't made so, and its structure may differ.", "known_errors": "Against PySCF's r²SCAN with all electrons in 11 small molecules, the gradients at In, Ga and Zn were on average 10 to 12% too small with the usual potentials, and 2 to 4% with semicore ones, which free the next s and p shells. With either they were about 4% too small at O, and 3% too large at H. In four cells of amorphous InGaZnO₄, semicore potentials raised In's by 10%, Ga's by 9% and Zn's by 4%. No value here is corrected for that. In five defects' cells with the usual potentials, a cutoff of 600 eV or four k-points moved an element's in r²SCAN by under 1% on average. No larger cell was tried, and no second code has repeated a film.", "lab_check": "Against seven measured couplings of Zn, Ga and O in crystalline oxides and hydroxides, r²SCAN's median miss was 20%, which misses our bar of 15%, LAK's 20% and HSE06's 18%. r²SCAN's were 20 to 26% too small at three Ga, 43% at the one Zn, and up to 17% too large at three O. With semicore potentials, which we tried afterwards, its median miss was 18%. We found none at In or H, or in a film.", "series": "Quadrupole couplings: oxygen vacancies in amorphous In–Zn oxide (In:Zn = 2:1)", "cell": {"name": "cell 7, site 147", "atoms_with_no_defect": "In48 Zn24 O96", "side_Å": 13.01, "film's_density_g/cm³": 6.48}, "charge": "+2", "metals_about_the_vacant_site_in_the_perfect_film": "In3Zn", "atoms_within_4_Å_of_the_defect_or_described_below,_by_their_numbers_in_this_cell,_xyz_in_Å": "the vacant site: 0.00 0.00 0.00; In 9: -1.75 0.77 1.21; O 74: -1.06 -1.38 1.51; In 11: 0.94 -1.83 1.04; O 156: 1.05 -1.90 -1.00; In 8: 0.44 -0.57 -2.51; Zn 63: 1.64 1.24 1.80; O 100: -1.43 2.37 -0.10; O 89: 2.50 1.31 0.12; O 107: -0.24 1.37 2.49; O 162: -1.37 0.46 -2.61; O 132: 1.23 1.39 -2.39; O 126: 1.89 -0.61 2.35; O 79: -3.09 -0.15 -0.10; In 44: -0.65 2.42 -2.07; In 12: -2.94 -2.22 0.41; O 108: -1.70 -3.58 -0.43", "about_this_form": ["The film doesn't go back once this defect is undone, so its changes include a lasting rearrangement."], "nuclei": [{"nucleus": "¹⁷O of atom 156", "is": "the most changed O within 4 Å", "neighbours_(and_how_many_O_each_metal_has)": "In at 2.04 Å (4 O), In at 2.10 Å (5 O), In at 2.34 Å (5 O), In at 2.47 Å (6 O)", "from_the_defect_Å": 2.39, "in_the_perfect_film": "In at 2.06 Å (5 O), In at 2.17 Å (6 O), In at 2.25 Å (6 O), In at 2.30 Å (5 O)", "moved_from_there_Å": 0.38, "in_the_perfect_film_in_r²SCAN": {"C_Q_MHz": 1.84, "η": 0.87}, "C_Q_MHz": {"r²SCAN": -2.18, "LAK": -1.91, "HSE06": -2.4}, "η": {"r²SCAN": 0.15, "LAK": 0.17, "HSE06": 0.15}}, {"nucleus": "¹¹⁵In of atom 9", "is": "the most changed metal within 4 Å", "neighbours": "O at 2.06, 2.09, 2.09, 2.09 and 2.28 Å; nearest metal In at 3.25 Å", "from_the_defect_Å": 2.26, "in_the_perfect_film": "O at 2.08, 2.08, 2.09, 2.11 and 2.15 Å; nearest metal Zn at 3.16 Å", "moved_from_there_Å": 0.3, "in_the_perfect_film_in_r²SCAN": {"C_Q_MHz": 205, "η": 0.46}, "C_Q_MHz": {"r²SCAN": -208, "LAK": -207, "HSE06": -218}, "η": {"r²SCAN": 0.22, "LAK": 0.22, "HSE06": 0.22}}], "other_atoms_within_4_Å": {"columns": "the atom (and its neighbours), its distance from the defect in Å, C_Q in MHz in the perfect film in r²SCAN, the same here in r²SCAN, LAK and HSE06, and η here in r²SCAN", "rows": ["O 74 (In4, was In3) 2.30 3.43 3.87 3.68 4.05 0.63", "In 11 (4 O, was 5 O) 2.31 209 219 217 231 0.35", "In 8 (5 O, was 6 O) 2.61 -169 290 286 305 0.51", "Zn 63 (4 O, was 5 O) 2.73 -30.9 30.5 30.8 30.9 0.23", "O 100 (In3) 2.77 4.61 5.75 5.27 6.11 0.62", "O 89 (In2Zn) 2.83 4.71 4.07 3.77 4.34 0.17", "O 107 (In2Zn2) 2.85 -2.09 -1.97 -1.76 -2.18 0.86", "O 162 (In4) 2.98 -0.74 -1.23 -1.11 1.33 0.93", "O 132 (In4) 3.02 3.22 3.73 3.41 4.02 0.41", "O 126 (In2Zn, was In2Zn2) 3.08 -2.89 5.57 5.19 5.81 0.84", "O 79 (In4) 3.09 2.31 2.45 2.24 2.63 0.61", "In 44 (5 O) 3.25 181 176 175 187 0.37", "In 12 (5 O) 3.70 -74 199 197 211 0.31", "O 108 (In2Zn, was In2Zn2) 3.99 3.03 5.14 4.84 5.37 0.41"]}, "run_times": ["r²SCAN ground state, with core levels and field gradients, in VASP, 2 runs (167 to 168 atoms): 639 to 968 s each on 16 vCPUs (AMD EPYC).", "LAK ground state, with core levels and field gradients, in VASP (167 atoms): 646 s on 16 vCPUs (Intel Xeon).", "HSE06 ground state, with core levels and field gradients, in VASP (167 atoms): 2,616 s on 16 vCPUs (AMD EPYC)."]}